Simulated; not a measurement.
{"formula": "C26H36CoN2O14", "space_group": "P-1", "property": "band gap", "method": {"name": "HSE06, without phonons or spin–orbit coupling", "program": "dft", "known_error": "In our tests on 44 magnetic insulators of 3d metals, HSE06 missed the measured gap, mostly an edge of absorption, by 0.7 eV on average, and was usually too wide."}, "notes": ["The least direct gap is taken within one spin.", "Excitations within a partly filled d shell can absorb light far below this gap.", "Coordinates of k are in the reciprocal axes of the conventional cell.", "The remaining notes are on the crystal's structure and ground state.", "r²SCAN+rVV10 can choose the wrong magnetic order, or give one to a crystal that really has none."], "caution": "The crystal's structure or ground state is in some doubt; see the notes after the results.", "structure": {"cell": {"a": 7.103, "b": 7.408, "c": 13.511, "alpha": 85.43, "beta": 83.51, "gamma": 73.76}, "sites": [["N", "2i", 0.333, 0.7575, 0.7561], ["H", "2i", 0.0106, 0.3335, 0.0756], ["H", "2i", 0.084, 0.6338, 0.0276], ["H", "2i", 0.1101, 0.1537, 0.832], ["H", "2i", 0.1355, 0.5513, 0.4085], ["H", "2i", 0.1308, 0.0429, 0.6413], ["H", "2i", 0.1875, 0.147, 0.1903], ["H", "2i", 0.1864, 0.2971, 0.541], ["H", "2i", 0.1936, 0.8176, 0.1441], ["H", "2i", 0.2537, 0.9478, 0.8313], ["H", "2i", 0.2339, 0.8933, 0.3216], ["H", "2i", 0.3578, 0.8439, 0.057], ["H", "2i", 0.3373, 0.6058, 0.5281], ["H", "2i", 0.3279, 0.1758, 0.9585], ["H", "2i", 0.3866, 0.0169, 0.6098], ["H", "2i", 0.3298, 0.3084, 0.0426], ["H", "2i", 0.3947, 0.5939, 0.8853], ["H", "2i", 0.4427, 0.2951, 0.6208], ["H", "2i", 0.4679, 0.2894, 0.8045], ["Co", "1a", 0, 0, 0], ["C", "2i", 0.1199, 0.5222, 0.212], ["C", "2i", 0.155, 0.3685, 0.2909], ["C", "2i", 0.1574, 0.4068, 0.3899], ["C", "2i", 0.1854, 0.1817, 0.2668], ["C", "2i", 0.1876, 0.2637, 0.4644], ["C", "2i", 0.2146, 0.0379, 0.3397], ["C", "2i", 0.2156, 0.0786, 0.4389], ["C", "2i", 0.2668, 0.9519, 0.6055], ["C", "2i", 0.3177, 0.7605, 0.6581], ["C", "2i", 0.3527, 0.5969, 0.6071], ["C", "2i", 0.3859, 0.5906, 0.806], ["C", "2i", 0.4092, 0.4248, 0.6594], ["C", "2i", 0.4261, 0.4205, 0.7608], ["O", "2i", 0.0525, 0.724, 0.9694], ["O", "2i", 0.076, 0.6911, 0.2361], ["O", "2i", 0.1365, 0.4762, 0.1217], ["O", "2i", 0.1926, 0.0569, 0.8749], ["O", "2i", 0.2276, 0.9054, 0.0912], ["O", "2i", 0.2468, 0.9273, 0.5044], ["O", "2i", 0.4089, 0.2413, 0.9865]], "relaxed_in": "r²SCAN+rVV10", "starting_structure": "a measured one from the Crystallography Open Database"}, "values": {"band_gap_eV": 4.51, "gap_type": "between opposite spins", "valence_top_at": "zone-boundary point k = (0.5, 0, 0)", "conduction_bottom_at": "zone-boundary point k = (0, 0.5, 0)", "least_direct_gap_eV": 4.52, "least_direct_gap_at": "zone-boundary point k = (0, 0.5, 0)"}, "ground_state": {"method": "r²SCAN+rVV10", "program": "dft", "energy_above_hull_meV_per_atom": 146, "band_gap_eV": 1.97, "magnetic_order": "ferromagnetic", "kind_of_order_is_decided_in_this_method": false}, "notes_on_the_results": {"notes": ["The valence top is in the minority spin, and the conduction bottom in the other.", "The remaining notes are on the crystal's structure and ground state.", "Its volume ends 7% smaller than in the measured structure from which it began. The calculation leaves out thermal and zero-point expansion.", "The magnetic order is undecided, since the lowest states are too close to rank with confidence. The spins lie 7.1 Å or more apart and hardly couple, so they would be paramagnetic at all but the lowest temperatures."]}, "run_times": {"this_property": ["HSE06 single point with band energies (79 atoms, 12 k-points, bands at 6 k-points, spin-polarised): 2.5 min on 32 vCPUs (Intel Xeon)."]}}